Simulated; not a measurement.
{"formula": "ZrMo2O8", "space_group": "P-3m1", "property": "large polarons", "method": {"name": "r²SCAN+rVV10, by Fröhlich's model and Feynman's solution of it, from the band masses, the Born charges and the vibrations at Γ, with the response to a field in r²SCAN", "program": "dft", "known_error": "In our tests on six simple semiconductors and halides, the electrons' coupling lay within 20% of the value that follows from measurements in five (listed by Devreese, arXiv:cond-mat/0004497) and was half of it in CuCl (whose measured phonon we took from memory), and holes, edges of d or f bands and compounds of Pb, Bi or Po weren't tested."}, "notes": ["Masses are in electron masses, at the polar phonons' energy from each band edge, and α is the Fröhlich coupling. The model leaves out short-range forces, which can trap a carrier whatever its α.", "Here k is in the reciprocal vectors of the cell that is given.", "The remaining notes are on the crystal's structure and ground state.", "In a wide-gap oxide of Ti, V, Nb, Ta, Mo or W, the gap in r²SCAN+rVV10 is typically 0 to 15% below the measured edge of absorption, by our tests."], "caution": "Some of these results are doubtful; see the notes after them.", "structure": {"cell": {"a": 5.923, "c": 5.526}, "sites": [["Zr", "1a", 0, 0, 0], ["Mo", "2d", "1/3", "2/3", 0.3111], ["O", "2d", "1/3", "2/3", 0.6189], ["O", "6i", 0.1677, 0.8323, 0.2109]], "relaxed_in": "r²SCAN+rVV10", "starting_structure": "a calculated one from the Materials Project"}, "values": {"electron_frohlich_coupling": 2.52, "electron_polaron_binding_meV": 192, "electron_polaron_mass_m_e": 1.9, "hole_frohlich_coupling": 4.71, "hole_polaron_binding_meV": 377, "hole_polaron_mass_m_e": null, "mean_longitudinal_polar_phonon_meV": 75}, "ground_state": {"method": "r²SCAN+rVV10", "program": "dft", "energy_above_hull_meV_per_atom": 33, "magnetic_order": "none"}, "notes_on_the_results": {"notes": ["ε∞ is 3.89 and ε₀ is 12.2, and 1/ε∞ − 1/ε₀, as a mean over directions, is 0.171. The longitudinal polar modes that screen most lie between 35 and 124 meV. One mean stands for them only roughly.", "Electrons, at Γ: the conductivity mass is 1.0, and α uses ⟨√m⟩² = 1.1, over 2 bands. Summed over the polar modes, α is 2.52, and with a mean phonon of 74 meV the length √(ħ/2mω) is 6.7 Å. The polaron is bound by 192 meV, and its mass is 1.9. With the band's anisotropy, the coupling adds to the polaron's mass, to first order, as α = 3.21 would in a round band. The bands' mixing, which is left out, would make the polaron heavier. By direction and band, the masses run from about 0.52 to 9.0 or more, so one mass stands for them only roughly. The band is no ellipsoid, and by a rough estimate its warping could change the polaron's mass by a tenth to a fifth.", "Holes, at a point near k = (0, 0.3, 0.15): the conductivity mass is 4.4, and α uses ⟨√m⟩² = 3.9. Summed over the polar modes, α is 4.71, and with a mean phonon of 75 meV the length √(ħ/2mω) is 3.6 Å. The polaron is bound by 377 meV, and its mass is 18. With the band's anisotropy, the coupling adds to the polaron's mass, to first order, as α = 5.52 would in a round band. By direction and band, the masses run from about 1.9 to 9.8 or more, so one mass stands for them only roughly. The polaron's mass counts as no value, since at so strong a coupling it rises steeply with any error in α, and the carrier may trap itself.", "Each band within 0.12 eV of an edge is calculated out to 0.4 Å⁻¹ from it, and interpolated smoothly between the calculated directions. The conductivity mass is from the carriers' mean squared speed in those bands, by Boltzmann's weights. Their kT is set to two fifths of the phonons' energy, so that a parabolic band's current would be carried at that energy.", "For the coupling and the range of masses, a band is taken as a parabola in each direction, which understates α and the polaron's mass where it flattens further out. Where it doesn't reach the phonons' energy, the parabola is fitted where it comes nearest to that, and is rough. In the coupling, a split-off band counts by its Boltzmann factor at 300 K, or is left out if it's over 0.04 eV away and flat in some direction. A polaron's mass is the conductivity mass times the factor that Feynman's whole solution gives for the ellipsoid that best fits its band.", "The lowest vibration at Γ, at 19 cm⁻¹, is too near zero to tell whether the crystal would distort.", "The remaining notes are on the crystal's structure and ground state.", "The crystal lies 33 meV per atom above another structure of this formula, a measured one (COD 1540280) in space group C2/c."]}, "run_times": {"this_property": ["r²SCAN+rVV10 finite-difference Γ-point phonons with their ground state (11 atoms, 4×4×4 k-mesh): 3.0 min on 16 vCPUs (AMD EPYC).", "r²SCAN DFPT permittivity and Born charges with their ground state (11 atoms, 4×4×4 k-mesh, 4×4×4 k-mesh for the field's response in a reduced basis): 53 s on 16 vCPUs (Intel Xeon).", "r²SCAN+rVV10 single point with band energies, 2 runs (11 atoms, 4×4×4 k-mesh): 10 s (bands at 56 k-points) and 24 s (bands at 169 k-points) on 4 vCPUs.", "r²SCAN+rVV10 single point with band energies (11 atoms, 4×4×4 k-mesh, bands at 197 k-points): 5 s on 16 vCPUs (AMD EPYC).", "Together these used 66 vCPU-minutes."]}}